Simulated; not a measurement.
{"step": "CH3CCH* → CH3CC* + H*", "face": "MnP-type RhSi(011)", "about": "Part of a network of reactions for the thermal atomic layer deposition of RhSi on itself. The slab was cut from the crystal at rev-vdW-DF2's lattice (a = 5.570, b = 3.107, c = 6.393 Å), and is 7.0 Å thick, with its lowest 50% of atoms held and Si outermost. In rev-vdW-DF2 it had the lowest surface energy of 38 endings of 9 low-index faces that aren't polar, each in its smallest cell, at chemical potentials midway between those of the film's equilibria with its two neighbouring solids. In rev-vdW-DF2's tests of this slab with Cl, CO and an adatom, a finer k-mesh than the energies' moved an energy of adsorption by up to 0.02 eV (1.2%), and more held layers by 0.05 eV (3.8%), where the percentages are of those energies' mean size. The film is taken to be this form of the crystal, though it may grow in another, or be amorphous.", "method": "Plane-wave PAW DFT in our DFT code. rev-vdW-DF2 made the structures and vibrations, from starts that learned potentials proposed, and r²SCAN+rVV10, optB88-vdW and RPBE are single points on those structures. optB88-vdW is close kin to rev-vdW-DF2, so their agreement shows little, and RPBE has no dispersion, so it binds large fragments too weakly. A star marks what is adsorbed. Each fragment is alone in its cell on a clean face, where a film that grows is crowded and rough. Energies are electronic, with no zero-point energy unless they say so. The slab is Rh48Si48, with its lowest 48 atoms held, in a cell of 1.58 nm² by 25 Å, with a dipole correction. Its k-mesh is 2×2 shifted for structures and 2×2 shifted for energies, which are extrapolated from a Gaussian smearing of 0.2 eV. Each energy had a search for lower electronic states. rev-vdW-DF2's also tested for a magnet, and the other methods have spin only where it found one. Wavenumbers are with the slab held still, so by the reduced mass the stretch of a bond to one of its atoms is too low, by up to about half where that atom is much the lighter. Reactants and products are each at their lowest found, and apart, from runs that aren't among those timed here. Free molecules and solids were relaxed in rev-vdW-DF2 too, in cells and meshes of their own, and each method has one cutoff for them and the slab. Atoms count as bonded within 1.22 times the sum of their covalent radii plus 0.1 Å, and hollows of different stacking aren't told apart.", "search": "The learned potential PET-MAD began 18 scans and 40 guesses with the bonds half made, and refined the lowest, which it also tried at 24 other places. Another learned potential climbed from 32 copies of the lowest tops. DFT tried 2 of the lowest paths, and a lower one may exist. Moves between sites and conformers are taken to be faster than the step. One calculator jumped between all these structures, which is the likely cause of any warning on its trajectory's energy.", "known_errors": ["Against 15 barriers of small molecules on Ru, Rh, Ir and NiAl, derived from measurements (three are those of functionals that match molecular beams, one of them RPBE), the mean absolute error was 0.41 eV (46% of the mean size) in rev-vdW-DF2, 0.50 (55%) in r²SCAN+rVV10, 0.35 (39%) in optB88-vdW and 0.16 (18%) in RPBE. On average rev-vdW-DF2 put the 7 from the gas 0.56 eV (77%) too low, the 5 splittings on the surface 0.29 eV (31%) too low and the 3 recombinations 0.28 eV (22%) too high. In rev-vdW-DF2, 29 differences between them of over 0.2 eV (0.87 on average) were 58% off, and 86% had the right sign. So rev-vdW-DF2 missed our pass mark (0.2 eV and 25%, with differences under 50% off and 85% right in sign). RPBE met it. Trends between faces are barely tested. No measured case had a halogen, a precursor or a large ligand, or was on Mo or a silicide.", "A random 162 steps were searched again on PET-MAD alone, about three times as hard and from another seed. In rev-vdW-DF2 its top was over 0.1 eV lower (about 14% of a typical barrier) in 24, and that much higher in 11. Only 10 of the lower ones were converged saddles that lead to the products, and those were at most 0.5 eV lower.", "As a test of the program alone, VASP made r²SCAN+rVV10 single points on the same structures for 1099 steps of smaller fragments without spin. Its barriers differed from our DFT code's by a mean 0.004 eV (0.6% of their mean size), and by at most 0.03."], "outcome": "The top is a saddle that was converged on DFT's forces, with a negative curvature along its mode. DFT relaxations from its two sides gave the structures before and after it. Those could stop at 0.05 eV/Å, so either may be a shelf and no true minimum.", "top_above_the_reactants_eV": {"rev-vdW-DF2": 1.18, "r²SCAN+rVV10": 1.19, "optB88-vdW": 1.3, "RPBE": 1.28, "range": "0.12 eV, 10% of their mean size (0.12 eV without RPBE)"}, "top_above_the_free_molecule_eV": {"rev-vdW-DF2": -0.91, "r²SCAN+rVV10": -1.1, "optB88-vdW": -0.76, "RPBE": -0.02, "range": "1.08 eV, 155% of their mean size (0.34 eV without RPBE)", "signs": "too near zero to tell"}, "reaction_energy_eV": {"rev-vdW-DF2": 0.6, "r²SCAN+rVV10": 0.57, "optB88-vdW": 0.63, "RPBE": 0.59, "range": "0.06 eV, 10% of their mean size (0.06 eV without RPBE)", "signs": "agree"}, "rates": {"about": "By transition-state theory, at kT/h over the highest in free energy of the top and the two sides, with no tunnelling, diffusion or count of equivalent paths. Where two fragments meet, a constant is per site, and is to be multiplied by both coverages. The adsorbate's atoms vibrate harmonically on a rigid slab, with imaginary modes and those under 50 cm⁻¹ raised to that, which understates the entropy of what is loosely bound.", "°C": [200, 300, 400], "forward": {"rev-vdW-DF2_zero_point_change_to_the_top_eV": -0.15, "rev-vdW-DF2_prefactor_over_the_top_at_300_°C_per_s": "1.2e+13", "log10_rate_constant_per_s": {"rev-vdW-DF2": [2.0, 4.0, 5.4], "r²SCAN+rVV10": [1.9, 3.9, 5.3], "optB88-vdW": [0.8, 3.0, 4.5], "RPBE": [0.9, 3.1, 4.7], "range": [1.2, 1.0, 0.9], "range_without_RPBE": [1.2, 1.0, 0.9]}}, "backward": {"rev-vdW-DF2_zero_point_change_to_the_top_eV": -0.05, "rev-vdW-DF2_prefactor_over_the_top_at_300_°C_per_s": "7.4e+12", "log10_rate_constant_per_s": {"rev-vdW-DF2": [7.1, 8.2, 8.9], "r²SCAN+rVV10": [6.7, 7.8, 8.6], "optB88-vdW": [6.3, 7.5, 8.3], "RPBE": [6.0, 7.2, 8.1], "range": [1.1, 1.0, 0.8], "range_without_RPBE": [0.8, 0.7, 0.6]}}, "from_the_gas": {"about": "Of an ideal gas that is trapped at every collision, and then either leaves or takes this step, on 15 sites a nm².", "collisions_per_site_and_s_at_10_Pa": [13000.0, 12000.0, 11000.0], "log10_chance_per_collision": {"rev-vdW-DF2": [0.0, 0.0, 0.0], "r²SCAN+rVV10": [0.0, 0.0, 0.0], "optB88-vdW": [0.0, 0.0, 0.0], "RPBE": [-3.9, -4.0, -4.0], "range": [3.9, 4.0, 4.0], "range_without_RPBE": [0.0, 0.0, 0.0]}}}, "in_rev-vdW-DF2": {"apart": {"CH3CCH*": "C to 1 Rh and 1 Si (×2)", "CH3CC*": "C to 2 Rh and 1 Si; C to 1 Rh and 1 Si", "H*": "H to 1 Si"}, "along_the_path": {"before": {"eV_against_the_top_on_the_structures_mesh": -0.85, "parting_C1–H2_Å": 1.1, "bonded": "C to 1 Rh and 1 Si (×2)"}, "top": {"eV_against_the_top_on_the_structures_mesh": 0.0, "parting_C1–H2_Å": 1.6, "bonded": "C to 2 Rh and 1 Si; H to 1 Rh; C to 1 Rh and 1 Si"}, "after": {"eV_against_the_top_on_the_structures_mesh": -0.41, "parting_C1–H2_Å": 2.62, "bonded": "C to 2 Rh and 1 Si; H to 2 Rh; C to 1 Rh and 1 Si"}}, "at_the_top": {"bonds_to_the_slab_Å": {"C1–Si(s)": [1.8], "C1–Rh(s)": [2.22, 2.25], "H2–Rh(s)": [1.63], "C3–Si(s)": [1.88], "C3–Rh(s)": [2.28]}, "own_bonds_Å": {"C1–C3": 1.41, "C3–C4": 1.5, "C4–H5": 1.1, "C4–H6": 1.1, "C4–H7": 1.1}, "bader_charge_e": -1.54, "bader_charges_e": {"C1": -0.98, "H2": 0.02, "C3": -0.68, "C4": 0.04, "H5": 0.03, "H6": 0.02, "H7": 0.02}, "work_function_eV": {"clean": 4.84, "with_it": 4.58}, "d_band_centre_of_the_bonded_atoms_when_clean_eV": -2.06, "largest_move_of_a_slab_atom_Å": 0.46, "wavenumbers_cm-1": "779i 119 150 180 277 366 447 539 569 605 960 993 1097 1328 1349 1418 1422 1818 2919 2979 3011", "structure_Å": "C1 0.00 0.00 1.02; H2 -0.83 1.35 0.84; C3 1.32 0.28 1.45; C4 2.03 -0.34 2.61; H5 3.11 -0.35 2.43; H6 1.84 0.24 3.52; H7 1.69 -1.38 2.78; Rh(s) -0.57 1.19 -0.76; Rh(s) 1.38 -0.80 -0.56; Si(s) -0.92 -1.38 0.32; Si(s) 1.78 1.59 0.19"}}, "notes": ["No barrier was sought between the gas and its adsorbed state."], "run_times": ["a search for a fragment's poses with the learned potential PET-MAD (103 atoms): 435 s on 16 vCPUs (Intel Xeon).", "a search for a step's saddles with the learned potential PET-MAD (103 atoms): 1,415 s on 16 vCPUs (AMD EPYC).", "rev-vdW-DF2 search for a saddle and its ends in our DFT code, with the learned potential PET-MAD choosing the steps (103 atoms): 613 s on 16 vCPUs (AMD EPYC).", "rev-vdW-DF2 relaxation of a slab in our DFT code (96 atoms): 34 s on 16 vCPUs (AMD EPYC).", "rev-vdW-DF2 single point on a slab in our DFT code, with a search for lower electronic states, 3 runs (96 to 103 atoms): 30 to 693 s each on 16 vCPUs (AMD EPYC, Intel Xeon).", "r²SCAN+rVV10 single point on a slab in our DFT code, with a search for lower electronic states, 2 runs (96 to 103 atoms): 138 to 185 s each on 16 vCPUs (AMD EPYC).", "optB88-vdW single point on a slab in our DFT code, with a search for lower electronic states, 2 runs (96 to 103 atoms): 26 to 38 s each on 16 vCPUs (AMD EPYC).", "RPBE single point on a slab in our DFT code, with a search for lower electronic states, 2 runs (96 to 103 atoms): 19 to 25 s each on 16 vCPUs (AMD EPYC).", "searches for saddles and their ends with a learned potential, and not DFT (103 atoms): 7 s on one shared H100.", "rev-vdW-DF2 force constants of an adsorbate by finite differences in our DFT code, 2 runs (103 atoms): 530 to 838 s each on 16 vCPUs (AMD EPYC, Intel Xeon)."]}